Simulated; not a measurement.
{"formula": "Tl2HAsO4", "space_group": "P1", "property": "relaxed structure and formation energy", "method": {"name": "r²SCAN", "program": "our DFT code", "known_error": "On layered and molecular crystals in our tests, it missed measured formation enthalpies by 0.09 eV per atom on average, and without dispersion forces made volumes 4% too large. Its competing phases and elements may have used any of our builds. Put on one zero, their energies agreed within 0.13 meV per atom in nine of ten, but about one magnetic run in fifty ended in another state."}, "notes": ["The values with spin–orbit coupling rest on a further run, with no atom moved. All the others leave it out. In our tests on six compounds, our DFT code and VASP differed by 0.01 eV per atom on average in the coupling's effect on the formation energy.", "The hull is built from a list of measured and predicted phases of these elements, in the same method. Most of those were relaxed by a learned potential and then loosely by DFT, which in a few left the potential's cell as it was.", "Without spin–orbit coupling, which lowers free atoms of Tl, Pb, Bi and Po, the cohesive energy is too high.", "A label such as Tl1 counts that element's sites, in the structure's order.", "Our list of phases has no other structure of this formula, so none was compared.", "The gap in r²SCAN is typically 20 to 30% too narrow, by our tests.", "With spin–orbit coupling a gap in r²SCAN is usually too narrow, so it needn't be nearer the real one than the gap without."], "caution": "Some of these results are doubtful; see the notes after them.", "structure": {"cell": {"a": 4.575, "b": 5.352, "c": 6.297, "alpha": 104.46, "beta": 86.54, "gamma": 108.27}, "sites": [["Tl", "1a", 0, 0, 0], ["Tl", "1a", 0.6428, 0.3158, 0.6371], ["H", "1a", 0.6723, 0.5121, 0.1989], ["As", "1a", 0.2665, 0.6647, 0.3505], ["O", "1a", -0.0784, 0.422, 0.2789], ["O", "1a", 0.2534, -0.0302, 0.3342], ["O", "1a", 0.3997, 0.666, 0.5912], ["O", "1a", 0.5081, 0.5699, 0.1389]], "relaxed_in": "r²SCAN", "before_relaxation": {"source": "a calculated one from the Alexandria database", "space_group": "P1", "cell": {"a": 4.685, "b": 6.016, "c": 6.256, "alpha": 113.69, "beta": 91.46, "gamma": 107.31}, "sites": [["Tl", "1a", 0, 0, 0], ["Tl", "1a", 0.1965, 0.3989, 0.689], ["H", "1a", 0.8805, 0.591, 0.2271], ["As", "1a", 0.4171, 0.7783, 0.3658], ["O", "1a", 0.0538, 0.5276, 0.2601], ["O", "1a", 0.3819, 0.0599, 0.3844], ["O", "1a", 0.5347, 0.7836, 0.6293], ["O", "1a", 0.631, 0.6713, 0.1506]]}}, "values": {"formation_energy_eV_per_atom": -1.167, "energy_above_hull_meV_per_atom": 16, "cohesive_energy_eV_per_atom": 3.76, "band_gap_eV": 3.02, "gap_is_direct": false, "least_direct_gap_eV": 3.64, "density_g_per_cm3": 6.43, "volume_Å3_per_atom": 17.72, "magnetic_order": "none", "formation_energy_with_spin_orbit_eV_per_atom": -1.125, "band_gap_with_spin_orbit_eV": 2.84, "least_direct_gap_with_spin_orbit_eV": 3.46, "dimensions_of_bonding": 2, "is_polar": true, "nearest_neighbours_Å": {"H–O": 1.02, "As–O": 1.67, "Tl–O": 2.53}, "neighbours": {"Tl1": "3 O (1 at 2.53, 1 at 2.60 and 1 at 2.94 Å, the nearest two 81° apart) [TlO₃, with angles of 80, 81 and 99°; 1 more O at 3.15 Å]", "Tl2": "3 O (1 at 2.54, 1 at 2.61 and 1 at 2.62 Å) [TlO₃ trigonal pyramid]", "H": "1 O at 1.02 Å, facing 1 O at 1.52 Å (O–H···O 178°)", "As": "4 O at 1.67 to 1.76 Å [AsO₄ tetrahedron, angles 103 to 114°]", "O1": "1 H at 1.52 Å (bonded to another atom), 1 As at 1.70 Å and 2 Tl at 2.60 and 2.62 Å", "O2": "1 As at 1.68 Å and 2 Tl at 2.53 and 2.61 Å", "O3": "1 As at 1.67 Å and 1 Tl at 2.54 Å (As–O–Tl 123°)", "O4": "1 H at 1.02 Å, 1 As at 1.76 Å and 1 Tl at 2.94 Å (As–O–Tl 118°)"}, "shortest_distances_of_other_pairs_Å": {"Tl–Tl": 3.72}, "lowest_mixture_of_other_formulas": [{"formula": "Tl3AsO4", "space_group": "P6_3", "share_of_atoms": 0.5, "formation_energy_eV_per_atom": -1.187, "structure_is_from": "the Materials Project"}, {"formula": "TlH2AsO4", "space_group": "Fdd2", "share_of_atoms": 0.5, "formation_energy_eV_per_atom": -1.179, "structure_is_by_analogy": true}], "energy_above_that_mixture_meV_per_atom": 16}, "notes_on_the_results": {"notes": ["DFT reaches this structure both by itself and after a learned potential has taken the relaxation's first steps. No distortion of lower symmetry was looked for, except any that an order of spins or orbitals brings, so the crystal may be unstable against one.", "The crystal's relaxation moved far from the starting structure.", "Through its 3 O, each Tl shares corners with 2 Tl (Tl–O–Tl 114 to 135°) and 3 As. Through its 4 O, As shares corners with 6 Tl.", "The strongest bonds, judged by their lengths, form layers, and the shortest contact between those is Tl–O at 3.22 Å.", "The formation energy is relative to hcp Tl, H₂ molecules, black As (not its usual form) and O₂ molecules.", "No moments survive from a start with parallel spins.", "The band gap is indirect, from Γ to a point near k = (0, 0.3, 0.33). The least direct gap lies at a point near k = (−0.01, 0.31, 0.27). Here k is in the reciprocal axes of the conventional cell."]}, "run_times": {"relaxation_and_ground_state": ["The learned potential PET-MAD, first guess at the structure, which DFT may not use (8 atoms): 12 s on 4 vCPUs (AMD EPYC).", "Our DFT code, r²SCAN single point, 3 runs (8 atoms): from 9 s (48 k-points) to 26 s (80 k-points, spin-polarised) on 4 vCPUs (Intel Xeon), summing to 60 s.", "Our DFT code, r²SCAN relaxation, 3 runs (8 atoms): from 4 s (75 k-points, 2 steps) to 34 s (80 k-points, 18 steps) on 16 vCPUs (Intel Xeon), summing to 52 s.", "Our DFT code, r²SCAN relaxation, 3 runs (8 atoms): from 14 s (48 k-points, 2 steps) to 51 s (48 k-points, 18 steps) on 4 vCPUs (Intel Xeon), summing to 91 s.", "Our DFT code, r²SCAN single point with band energies (8 atoms, 75 k-points, bands at 239 k-points): 9 s on 16 vCPUs (Intel Xeon).", "Our DFT code, r²SCAN single point with band energies (8 atoms, 75 k-points, bands at 66 k-points): 20 s on 4 vCPUs (Intel Xeon).", "Our DFT code, r²SCAN+SOC single point with band energies, 2 runs (8 atoms, 48 k-points): 11 s (bands at 16 k-points) and 19 s (with a search for the band edges over many further k-points) on 16 vCPUs (Intel Xeon).", "Together these used 36 vCPU-minutes."]}}